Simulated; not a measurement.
{"formula": "Sr2SnSbAs", "space_group": "P2_1/m", "property": "relaxed structure and formation energy", "method": {"name": "r²SCAN+rVV10", "program": "dft"}, "notes": ["A learned potential took the relaxation's first steps, and DFT finished it. No distortion of lower symmetry was looked for, except any that an order of spins or orbitals brings, so the crystal may be unstable against one.", "The values with spin–orbit coupling rest on a further run, with no atom moved. All the others leave it out.", "The hull is built from a list of measured and predicted phases of these elements, in the same method. Most of those were relaxed by a learned potential and then loosely by DFT, which in a few left the potential's cell as it was.", "A label such as Sr1 counts that element's sites, in the structure's order.", "Our list of phases has no other structure of this formula, so none was compared.", "Without spin–orbit coupling, a narrow gap in r²SCAN+rVV10 of a compound of Sb, Te, Hg or Tl can be too wide as well as too narrow."], "caution": "Some of these results are doubtful; see the notes after them.", "structure": {"cell": {"a": 7.05, "b": 4.49, "c": 11.239, "beta": 107.03}, "sites": [["Sr", "2e", 0.1617, 0.25, 0.379], ["Sr", "2e", 0.7778, 0.25, 0.019], ["Sn", "2e", 0.3398, 0.25, 0.7783], ["Sb", "2e", 0.6613, 0.25, 0.3838], ["As", "2e", 0.9781, 0.25, 0.8165]], "relaxed_in": "r²SCAN+rVV10", "before_relaxation": {"source": "a calculated one from the Alexandria database", "space_group": "P2_1/m", "cell": {"a": 7.118, "b": 4.541, "c": 11.314, "beta": 106.52}, "sites": [["Sr", "2e", 0.1537, 0.25, 0.3771], ["Sr", "2e", 0.7789, 0.25, 0.0199], ["Sn", "2e", 0.3453, 0.25, 0.7772], ["Sb", "2e", 0.6549, 0.25, 0.3865], ["As", "2e", 0.9816, 0.25, 0.8172]]}}, "values": {"formation_energy_eV_per_atom": -0.946, "energy_above_hull_meV_per_atom": 70, "cohesive_energy_eV_per_atom": 3.59, "band_gap_eV": 0.52, "gap_is_direct": false, "least_direct_gap_eV": 0.86, "density_g_per_cm3": 4.79, "volume_Å3_per_atom": 34.01, "magnetic_order": "none", "formation_energy_with_spin_orbit_eV_per_atom": -0.947, "band_gap_with_spin_orbit_eV": 0.47, "least_direct_gap_with_spin_orbit_eV": 0.82, "dimensions_of_bonding": 3, "is_polar": false, "nearest_neighbours_Å": {"Sn–As": 2.71, "Sn–Sb": 2.89, "Sr–As": 3.01}, "neighbours": {"Sr1": "2 As at 3.09 Å (93° apart) and 4 Sb (2 at 3.43, 1 at 3.51 and 1 at 3.54 Å)", "Sr2": "3 As (1 at 3.01 and 2 at 3.09 Å) and 3 Sn (1 at 3.46 and 2 at 3.47 Å)", "Sn": "1 As at 2.71 Å, 2 Sb at 2.89 Å and 3 Sr (1 at 3.46 and 2 at 3.47 Å)", "Sb": "2 Sn at 2.89 Å (102° apart) and 4 Sr (2 at 3.43, 1 at 3.51 and 1 at 3.54 Å)", "As": "1 Sn at 2.71 Å and 5 Sr (1 at 3.01 and 4 at 3.09 Å)"}, "shortest_distances_of_other_pairs_Å": {"Sr–Sr": 3.98}, "lowest_mixture_of_other_formulas": [{"formula": "Sr14Sn3Sb12", "space_group": "R3", "share_of_atoms": 0.483, "formation_energy_eV_per_atom": -1.116, "structure_is_by_analogy": true}, {"formula": "Sr3Sn2As4", "space_group": "P2_1/c", "share_of_atoms": 0.3, "formation_energy_eV_per_atom": -0.987, "structure_is_from": "the Materials Project"}, {"formula": "SrSnAs", "space_group": "P4/nmm", "share_of_atoms": 0.2, "formation_energy_eV_per_atom": -0.907, "structure_is_by_analogy": true}, {"formula": "Sn", "share_of_atoms": 0.017}], "energy_above_that_mixture_meV_per_atom": 70}, "notes_on_the_results": {"notes": ["With a gap as narrow as this crystal's, r²SCAN+rVV10 can put the wrong valley lowest, as it does in Ge.", "Through its 2 As, Sr1 shares an edge with 1 Sr, and corners with 6 Sr (Sr–As–Sr 93 to 163°). Through its 3 As, Sr2 shares edges with 3 Sr, and corners with 6 Sr (Sr–As–Sr 93 to 163°). That count leaves out Sn and Sb.", "The formation energy is relative to fcc Sr (ferromagnetic in r²SCAN+rVV10, unlike the real metal; the moments lower that metal by about 8 meV per Sr atom), grey Sn, rhombohedral Sb and grey As.", "No moments survive from a start with parallel spins.", "The band gap is indirect, from a point near k = (0.04, 0, −0.4) to the zone-boundary point k = (0.5, 0, 0). The least direct gap lies at a point near k = (0.37, 0, −0.07). Here k is in the reciprocal axes of the conventional cell."], "on_the_method": {"known_error": "On compounds with a large volume per atom in our tests, it missed measured formation enthalpies by 0.06 eV per atom and volumes by 1.7% on average. Its competing phases and elements may have used any of our builds. Put on one zero, their energies agreed within 0.13 meV per atom in nine of ten, but about one magnetic run in fifty ended in another state."}}, "run_times": {"relaxation_and_ground_state": ["The learned potential PET-MAD, first guess at the structure, which DFT may not use (10 atoms): 17 s on 4 vCPUs (AMD EPYC).", "r²SCAN+rVV10 single point, 2 runs (10 atoms, 36 k-points): 9 s and 20 s (spin-polarised) on 4 vCPUs (AMD EPYC).", "r²SCAN+rVV10 single point (10 atoms, 120 k-points): 8 s on 16 vCPUs (AMD EPYC).", "r²SCAN+rVV10 relaxation (10 atoms, 48 k-points, 8 steps): 12 s on 16 vCPUs (AMD EPYC).", "r²SCAN+rVV10 single point with band energies, 2 runs (10 atoms, 72 k-points): 9 s (bands at 77 k-points) and 18 s (bands at 135 k-points) on 16 vCPUs (AMD EPYC).", "r²SCAN+rVV10 single point with band energies (10 atoms, 72 k-points, bands at 11 k-points): 18 s on 4 vCPUs (AMD EPYC).", "r²SCAN+rVV10+SOC single point with band energies (10 atoms, 36 k-points, bands at 13 k-points): 10 s on 16 vCPUs (AMD EPYC).", "Together these used 19 vCPU-minutes."]}}